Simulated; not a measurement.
{"formula": "Al8C3N4", "space_group": "R-3m", "property": "orbital make-up of the electronic states", "method": {"name": "r²SCAN, with Löwdin's projections of the states", "program": "our DFT code", "known_error": "In our tests on 61 crystals, our DFT code and VASP agreed within 0.05 eV on a centre and 1 point on a share nine times in ten, but another choice of orbitals often changes a share by 10 to 60% of itself, and typically moves a centre by 0.1 eV, or by 0.3 for an early metal's d and 0.7 for a metal's p."}, "notes": ["Our DFT code projects the states on free atoms' orbitals, made orthogonal by Löwdin's method, and our own script averages over energy, so counts and shares are approximate.", "A shell's centre is the mean energy of the middle 80% of its filled states, over all its element's atoms, and its marks are the means around their 10% and 90% points. Its count includes its share of the bonds, so a formally empty shell has one too.", "Energies are from the Fermi level, and states are counted down to −12 eV. A shell may have gaps between its marks, so its centre is a mean and needn't be a level. Weight in a distant band can pull a mark far out, and the centre too.", "Densities of states are of both spins, and are converged to about 5%, except beside narrow peaks and in dips. Those at the Fermi level are averaged over about 0.1 eV, so beside a steep edge they take in its tail.", "The rest of the states lies in shells that aren't named, such as most elements' outer s, or in no orbital, as between the atoms."], "caution": "Some of these results are doubtful; see the notes after them.", "values": {"filled_shells": {"Al 3p": {"electrons_per_atom": 1.0, "centre_eV": -5.77, "lower_mark_eV": -10.5, "upper_mark_eV": -1.9}, "C 2p": {"electrons_per_atom": 3.9, "centre_eV": -3.63, "lower_mark_eV": -7.6, "upper_mark_eV": -0.9}, "N 2p": {"electrons_per_atom": 4.5, "centre_eV": -5.19, "lower_mark_eV": -7.7, "upper_mark_eV": -3.2}}, "states_at_the_fermi_level_per_eV_per_atom": 0.092, "mean_states_per_eV_per_atom_in_ranges_from_the_fermi_level": {"−1.5 to 0 eV": 0.16, "−0.3 to 0 eV": 0.093, "0 to 0.3 eV": 0.075, "0 to 1.5 eV": 0.064}, "shares_at_the_fermi_level_percent": {"C 2p": 60, "Al 3p": 20, "N 2p": 3, "the rest": 17}, "states_at_the_fermi_level_per_eV_per_atom_of_its_element": {"Al 3p": 0.035, "C 2p": 0.28, "N 2p": 0.01}}, "structure": {"cell": {"a": 3.213, "c": 55.345}, "sites": [["Al", "6c", 0, 0, 0.0627], ["Al", "6c", 0, 0, 0.1501], ["Al", "6c", 0, 0, 0.2252], ["Al", "6c", 0, 0, 0.3158], ["C", "3a", 0, 0, 0], ["C", "6c", 0, 0, 0.1901], ["N", "6c", 0, 0, 0.0958], ["N", "6c", 0, 0, 0.2826]], "relaxed_in": "r²SCAN", "starting_structure": "a measured one from the Crystallography Open Database"}, "ground_state": {"method": "r²SCAN", "program": "our DFT code", "energy_above_hull_meV_per_atom": 115, "magnetic_order": "none"}, "notes_on_the_results": {"notes": ["What a shell has below the lowest energy that is counted, as in the 2s bands of N, O and F, is left out, so its count can be short. That limit may run through a band here, so the marks and centres of Al 3p may depend on it.", "Within 1.5 eV of the Fermi level the density of states, per eV and atom and averaged over about 0.1 eV, is highest (0.26) at the lower end of that range. Within 1.5 eV of the Fermi level it is lowest (0.040) at +0.35 eV."]}, "run_times": {"this_property": ["Our DFT code, r²SCAN single point with density of states (15 atoms, 13×13×13 k-mesh, 24×24×24 k-mesh for the density of states): 91 s on 16 vCPUs (AMD EPYC)."]}}